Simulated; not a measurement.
{"formula": "C16H21NOTi", "space_group": "P-1", "property": "effective masses", "method": {"name": "r²SCAN+rVV10 without spin–orbit coupling or phonons, as the bare bands' conductivity masses, averaged over each edge's carriers at 300 K", "program": "The DFT code and BoltzTraP2 26.3.1"}, "notes": ["A carrier's mass is the harmonic mean over directions.", "The distance to the next band is the least at one k-point, among the states within 0.1 eV of the edge.", "A density-of-states mass gives the effective density of states at 300 K, and can lie under the conductivity mass where a band isn't parabolic.", "Values are capped at 50 mₑ. A heavier mass is only rough, and the interpolation's noise can make it far too light.", "Coordinates of k are in the reciprocal axes of the conventional cell.", "The remaining notes are on the crystal's structure and ground state.", "In a crystal of molecules, the gap in r²SCAN+rVV10 was typically 35 to 45% narrower than by G₀W₀ in our tests."], "structure": {"cell": {"a": 8.8, "b": 8.897, "c": 10.054, "alpha": 112.43, "beta": 91.08, "gamma": 104.85}, "sites": [["N", "2i", 0.0136, 0.0223, 0.2794], ["H", "2i", 0.0217, 0.7061, 0.4807], ["H", "2i", 0.0166, 0.5214, 0.8197], ["H", "2i", 0.0972, 0.1641, 0.0281], ["H", "2i", 0.1544, 0.6516, 0.5772], ["H", "2i", 0.1353, 0.8763, 0.8071], ["H", "2i", 0.2112, 0.8477, 0.5584], ["H", "2i", 0.2399, 0.6055, 0.1227], ["H", "2i", 0.2222, 0.6282, 0.3062], ["H", "2i", 0.2348, 0.3903, 0.4939], ["H", "2i", 0.1948, 0.8181, -0.0052], ["H", "2i", 0.3098, 0.6093, 0.847], ["H", "2i", 0.3141, 0.0972, 0.7546], ["H", "2i", 0.3798, 0.0218, 0.4647], ["H", "2i", 0.3485, -0.0203, -0.0262], ["H", "2i", 0.3769, 0.775, 0.2703], ["H", "2i", 0.4134, 0.2883, 0.0783], ["H", "2i", 0.39, 0.8695, 0.0778], ["H", "2i", 0.4553, 0.2423, 0.509], ["H", "2i", 0.4575, 0.398, 0.8156], ["H", "2i", 0.4994, 0.4281, 0.366], ["H", "2i", 0.5175, 0.0963, 0.3608], ["Ti", "2i", 0.2416, 0.0769, 0.2509], ["C", "2i", 0.0024, 0.2602, 0.7698], ["C", "2i", 0.046, 0.8369, 0.7136], ["C", "2i", 0.0809, 0.4285, 0.8045], ["C", "2i", 0.0828, 0.1366, 0.7504], ["C", "2i", 0.1077, 0.2745, 0.2688], ["C", "2i", 0.1124, 0.7558, 0.5742], ["C", "2i", 0.1674, 0.2367, 0.1335], ["C", "2i", 0.2395, 0.3572, 0.3791], ["C", "2i", 0.2551, 0.6955, 0.2357], ["C", "2i", 0.247, 0.4774, 0.8196], ["C", "2i", 0.2487, 0.1889, 0.7678], ["C", "2i", 0.3018, 0.9237, 0.0492], ["C", "2i", 0.3345, 0.299, 0.1602], ["C", "2i", 0.3291, 0.3584, 0.8021], ["C", "2i", 0.3793, 0.3725, 0.3115], ["C", "2i", 0.4154, 0.1176, 0.4197], ["O", "2i", 0.1599, 0.8088, 0.2508]], "relaxed_in": "r²SCAN+rVV10", "starting_structure": "a measured one from the Crystallography Open Database"}, "values": {"electron_mass_mₑ": "over 50", "electron_masses_by_direction_mₑ": {"at 14° from [111]": 41, "at 4° from [1−10]": "over 50", "at 11° from [11−1]": "over 50"}, "electron_density_of_states_mass_mₑ": 19, "effective_density_of_conduction_states_at_300_K_per_cm3": 2.1e+21, "conduction_bottom_at": "near k = (0.29, −0.28, 0.55)", "distance_to_the_next_conduction_band_eV": 0.0, "hole_mass_mₑ": 8.7, "hole_masses_by_direction_mₑ": {"at 5° from [011]": 3.7, "at 15° from a": 20, "at 15° from [11−1]": 38}, "hole_density_of_states_mass_mₑ": 7.6, "effective_density_of_valence_states_at_300_K_per_cm3": 5.2e+20, "valence_top_at": "zone-boundary point k = (0.5, −0.5, 0.5)", "distance_to_the_next_valence_band_eV": 0.02}, "ground_state": {"method": "r²SCAN+rVV10", "program": "dft", "energy_above_hull_meV_per_atom": 235, "magnetic_order": "none"}, "notes_on_the_results": {"notes": ["The conduction band comes within 0.02 eV of its bottom at the zone-boundary point k = (0.5, −0.5, 0.5) too.", "Electrons, whose edge lies at a point near k = (0.29, −0.28, 0.55): 41.0 mₑ at 14° from [111], 65 at 4° from [1−10] and 79 at 11° from [11−1], with a harmonic mean of 57. Their band comes within 0.02 eV of that edge at the zone-boundary point k = (0.5, −0.5, 0.5), where the gap counts as direct. Their density-of-states mass, with all bands and valleys, is 19.2 mₑ. At the edge's own wavevector, the next band lies 0.06 eV higher. Among the states within 0.1 eV of the edge, that vertical distance falls to zero.", "The remaining notes are on the crystal's structure and ground state.", "Its volume ends 6% smaller than in the measured structure from which it began. The calculation leaves out thermal and zero-point expansion."], "on_the_method": {"known_error": "We have no test on crystals of molecules or on bands as narrow as its electrons' and holes', whose masses depend strongly on the functional, and whose real carriers often hop as small polarons."}}, "run_times": {"this_property": ["r²SCAN+rVV10 single point with band energies, 6 runs (80 atoms, 18 k-points): from 13 s (bands at 1 k-point) to 2.6 min (bands at 320 k-points) on 16 vCPUs (Intel Xeon), summing to 7.6 min.", "BoltzTraP2, band interpolation and Boltzmann transport (80 atoms, 6 bands, 293 irreducible k-points): 4 s on 4 vCPUs (AMD EPYC).", "Together these used 2.0 vCPU-hours."]}}